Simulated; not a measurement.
{"formula": "RhV3O9", "space_group": "C2/c", "property": "orbital make-up of the electronic states", "method": {"name": "r²SCAN, with Löwdin's projections of the states", "program": "our DFT code", "known_error": "In our tests on 61 crystals, our DFT code and VASP agreed within 0.05 eV on a centre and 1 point on a share nine times in ten, but another choice of orbitals often changes a share by 10 to 60% of itself, and typically moves a centre by 0.1 eV, or by 0.3 for an early metal's d and 0.7 for a metal's p."}, "notes": ["Our DFT code projects the states on free atoms' orbitals, made orthogonal by Löwdin's method, and our own script averages over energy, so counts and shares are approximate.", "A shell's centre is the mean energy of the middle 80% of its filled states, over all its element's atoms, and its marks are the means around their 10% and 90% points. Its count includes its share of the bonds, so a formally empty shell has one too.", "What a shell has below the lowest energy that is counted, as in the 2s bands of N, O and F, is left out, so its count can be short.", "Energies are from the valence-band top, and states are counted down to −12 eV. A shell may have gaps between its marks, so its centre is a mean and needn't be a level. Weight in a distant band can pull a mark far out, and the centre too.", "The shares of the highest filled and the lowest empty state are means over any states that are degenerate with them. Those within 0.3 eV can differ, since a flatter band nearby can outweigh that state.", "The rest of the states lies in shells that aren't named, such as most elements' outer s, or in no orbital, as between the atoms. Most metals' empty p shells aren't projected on, so their neighbours' counts and shares take in part of that weight."], "caution": "The crystal's structure or ground state is in some doubt; see the notes after the results.", "values": {"filled_shells": {"Rh 4d": {"electrons_per_atom": 7.0, "centre_eV": -2.63, "lower_mark_eV": -6.2, "upper_mark_eV": -0.2}, "V 3d": {"electrons_per_atom": 2.9, "centre_eV": -4.61, "lower_mark_eV": -6.0, "upper_mark_eV": -2.0}, "O 2p": {"electrons_per_atom": 4.7, "centre_eV": -3.8, "lower_mark_eV": -5.8, "upper_mark_eV": -1.8}}, "shares_within_0.3_eV_of_the_valence_band_top_percent": {"Rh 4d": 55, "O 2p": 36, "V 3d": 7, "the rest": 2}, "shares_within_0.3_eV_of_the_conduction_band_bottom_percent": {"V 3d": 62, "Rh 4d": 20, "O 2p": 11, "the rest": 7}, "shares_of_the_highest_filled_state_percent": {"Rh 4d": 55, "O 2p": 39, "V 3d": 4, "the rest": 2}, "shares_of_the_lowest_empty_state_percent": {"V 3d": 61, "Rh 4d": 24, "O 2p": 7, "the rest": 8}}, "structure": {"cell": {"a": 13.935, "b": 6.967, "c": 9.969, "beta": 125.88}, "sites": [["Rh", "4c", 0.25, 0.25, 0], ["V", "4e", 0, 0.4777, 0.25], ["V", "8f", 0.1231, 0.101, 0.1824], ["O", "4a", 0, 0, 0], ["O", "8f", 0.075, 0.3292, 0.1974], ["O", "8f", 0.1002, 0.3889, 0.9119], ["O", "8f", 0.1611, 0.0361, 0.8431], ["O", "8f", 0.2353, 0.1239, 0.1666]], "relaxed_in": "r²SCAN", "starting_structure": "a calculated one from the Alexandria database"}, "ground_state": {"method": "r²SCAN", "program": "our DFT code", "energy_above_hull_meV_per_atom": 3, "magnetic_order": "none"}, "notes_on_the_results": {"notes": ["The remaining notes are on the crystal's structure and ground state.", "In our tests on compounds of Rh, Ir, Pd, Pt or Au with oxygen or a halogen, so narrow a gap in r²SCAN was typically 45 to 65% narrower than HSE06's, which may itself be too wide."]}, "run_times": {"this_property": ["Our DFT code, r²SCAN single point with density of states (26 atoms, 5×5×5 k-mesh, 10×10×10 k-mesh for the density of states): 1.8 min on 16 vCPUs (AMD EPYC)."]}}